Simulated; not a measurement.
{"formula": "MoPt6Au", "space_group": "P4/mmm", "property": "plasma frequency and Fermi velocity", "method": {"name": "r²SCAN", "program": "The DFT code and BoltzTraP2 26.3.1", "known_error": "In our tests on 28 metals, its plasma frequencies missed the measured ones by 13% in the median and were mostly too high, most of all in the magnets Fe and FeSn, at 1.7 and 2.6 times the measured."}, "notes": ["BoltzTraP2 interpolated the bands from 3750 irreducible k-points. The sums over the Fermi surface are at 300 K, without spin–orbit coupling. The plasma frequency is Drude's, unscreened. All electrons are taken to have one mean free path λ, which isn't calculated. Correlations that make electrons heavier are left out.", "These are the figures of the magnetic order that is given, and can change much with that order."], "caution": "The crystal's structure or ground state is in some doubt; see the notes after the results.", "structure": {"cell": {"a": 3.959, "c": 7.916}, "sites": [["Mo", "1a", 0, 0, 0], ["Pt", "1c", 0.5, 0.5, 0], ["Pt", "1d", 0.5, 0.5, 0.5], ["Pt", "4i", 0, 0.5, 0.2383], ["Au", "1b", 0, 0, 0.5]], "relaxed_in": "r²SCAN", "starting_structure": "a calculated one from the Alexandria database"}, "values": {"plasma_frequency_eV": 4.06, "rms_fermi_velocity_1e5_m_per_s": 3.4, "resistivity_times_mean_free_path_1e-16_ohm_m2": 11.5, "lowest_plasma_frequency_eV": 2.37, "highest_plasma_frequency_eV": 4.68, "resistivity_times_mean_free_path_along_best_axis_1e-16_ohm_m2": 8.75, "resistivity_times_mean_free_path_along_worst_axis_1e-16_ohm_m2": 30.9}, "ground_state": {"method": "r²SCAN", "program": "dft", "energy_above_hull_meV_per_atom": 27, "magnetic_order": "antiferromagnetic", "kind_of_order_is_decided_in_this_method": false}, "notes_on_the_results": {"notes": ["The plasma frequency is 4.68 eV in the ab plane and 2.37 along c, with a root mean square of 4.06. On their own k-mesh, these sums have 0.85 states per eV and atom at the Fermi level.", "The resistivity times λ is 8.75 × 10⁻¹⁶ Ω m² in the ab plane and 30.9 along c, with a harmonic mean of 11.5.", "The remaining notes are on the crystal's structure and ground state.", "The magnetic order is undecided, since the lowest states are too close to rank with confidence. DFT often gives a metal weak moments that the real one lacks, so this one's may not be real."]}, "run_times": {"this_property": ["r²SCAN single point with band energies, 33 runs (16 atoms, 392 k-points, spin-polarised): from 33 s (bands at 44 k-points) to 98 s (bands at 288 k-points) on 16 vCPUs (AMD EPYC), summing to 37 min.", "BoltzTraP2, band interpolation and Boltzmann transport, 5 runs (16 atoms): from 5 s (30 bands, 98 irreducible k-points) to 29 s (36 bands, 1,356 irreducible k-points) on 4 vCPUs (AMD EPYC), summing to 60 s.", "BoltzTraP2, band interpolation and Boltzmann transport (16 atoms, 32 bands, 3,750 irreducible k-points): 89 s on 32 vCPUs (Intel Xeon).", "Together these used 11 vCPU-hours."]}}